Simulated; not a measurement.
{"formula": "Ca2Ru3O8", "space_group": "C2/m", "property": "lattice thermal conductivity", "of": {"temperature_K": 300}, "method": {"name": "the phonons' Boltzmann equation with three-phonon, four-phonon and isotope scattering but none by spins, and wave-like tunnelling between branches, on forces from r²SCAN", "program": "The DFT code, phono3py 4.13 and FourPhonon 1.3, with our own scripts for the force constants", "known_error": "Our test against measurement left out runs that failed such a check."}, "notes": ["The crystal is taken as perfectly ordered, and any mixing of its elements on one kind of site, as in a solid solution, would usually lower the conductivity, and greatly if their masses differ widely.", "An element's sites are numbered in the order in which the structure lists them.", "Wavevectors q are in the reciprocal axes of the conventional cell.", "The remaining notes are on the crystal's structure and ground state.", "r²SCAN can choose the wrong magnetic order, or give one to a crystal that really has none."], "caution": "Some of these results are doubtful; see the notes after them.", "structure": {"cell": {"a": 11.111, "b": 6.291, "c": 5.068, "beta": 110.21}, "sites": [["Ca", "4i", 0.2776, 0, 0.8402], ["Ru", "2a", 0, 0, 0], ["Ru", "4h", 0, 0.258, 0.5], ["O", "4i", 0.0982, 0, 0.4168], ["O", "4i", 0.4014, 0, 0.5588], ["O", "8j", 0.1086, 0.2183, 0.9]], "relaxed_in": "r²SCAN", "starting_structure": "a calculated one from the Open Quantum Materials Database"}, "values": {"conductivity_W_per_m_K": null}, "ground_state": {"method": "r²SCAN", "program": "dft", "energy_above_hull_meV_per_atom": 35, "magnetic_order": "antiferromagnetic"}, "notes_on_the_results": {"notes": ["The conductivity isn't settled, since the fitted force constants miss the cubic forces by 27.9%, where the limit is 25%. That is a failure of the fit, which in a magnet or a metal can come of the electrons changing their state as the atoms move.", "The solution itself came to 6.99 W/(m K), as a mean over directions. That and the figures below may be far off, and count as no values. The force constants were fitted to the forces in 54 randomly displaced supercells, with Born charges found by perturbation theory with PBEsol+U, on the crystal as relaxed in that, with a U of 3.5 eV on Ru.", "By direction, the solution came to 5.18 W/(m K) along a, 9.77 along b and 6.00 along c.", "The forces are those of the antiferromagnetic state that was calculated, at 0 K. Its spins then have less symmetry than the crystal, so the fit averages the force constants over their domains, and misses the harmonic forces by 2.3%. Heat that the spins carry is left out, and so is their scattering of phonons. That scattering would lower the lattice's part, above all where the spins are disordered. In our test at 300 K, MnF₂, MnO and MnTe, and NiO and Fe₂O₃ with a U, came out at 0.7 to 1.4 times their measured conductivities, but Cr₂O₃ at 3.4 times.", "The heat capacity is 2.50 MJ/(m³ K). In displacements as large as classical thermal motion's, the cubic forces are 18% of the harmonic ones. The strongest bonds set that figure, which says little of a loosely held atom. Over all the modes, most of which carry little heat, the phonons' widths are on average 1.5% of their frequencies. Four-phonon collisions make 5% of the scattering of those that carry the heat.", "Half of the heat is carried by phonons below 70 cm⁻¹, and nine tenths below 194, in a spectrum that reaches 662. Half is carried by free paths of over 27 nm, in modes that hold 1.4% of the heat capacity. Half is carried by phonons that are faster than 3.0 km/s, and half by those that live longer than 7.4 ps. These medians follow whichever modes still carry the heat, so more scattering can raise them.", "By frequency, in steps of 50 cm⁻¹ from zero, the shares of the heat are 30, 38, 15, 8, 4 and 1%, with 4% above 300. By branch, counted from the lowest at each wavevector, the first 6 carry 21, 27, 27, 4, 3 and 2%, and the other 33 together 16%.", "These are the 8 modes with the largest shares of the heat on this mesh of 630 wavevectors, each with its number of equivalent wavevectors, its frequency, speed and lifetime, and their joint share: branch 3 at q = (1/5, 0, 0), ×2, 36 cm⁻¹, 5.6 km/s, 68 ps, 3.9%; branch 3 at q = (1/5, 1/7, 0), ×4, 63 cm⁻¹, 6.5 km/s, 15 ps, 2.4%; branch 3 at q = (0, 1/7, 0), ×2, 55 cm⁻¹, 7.1 km/s, 20 ps, 2.4%; branch 2 at q = (1/5, 1/7, 0), ×4, 33 cm⁻¹, 3.4 km/s, 45 ps, 1.9%; branch 3 at q = (0, 1/7, 1/9), ×4, 68 cm⁻¹, 6.4 km/s, 11 ps, 1.6%; branch 2 at q = (0, 1/7, 0), ×2, 25 cm⁻¹, 3.3 km/s, 57 ps, 1.5%; branch 3 at q = (1/5, 1/7, −1/9), ×4, 66 cm⁻¹, 6.0 km/s, 11 ps, 1.4%; branch 3 at q = (0, 0, 1/9), ×2, 45 cm⁻¹, 5.7 km/s, 19 ps, 1.4%. The modes nearest Γ also stand for the longer waves that the mesh misses, so their shares, and those of the lowest frequencies, depend on the mesh.", "It would be 5% higher without four-phonon scattering, 1% higher with one isotope of each element, and 1% lower by relaxation times, which treat every collision as resisting the flow. Tunnelling between modes gives 4% of it, or 0.30 W/(m K), which is left out of the shares of the heat above. Our own correction for the longest sound waves, which phono3py's mesh samples poorly, gives 12% of the conductivity. In grains of 100 nm, whose walls scatter every phonon, it is 4.98 W/(m K), or 71% as much. Of the heat in those grains, tunnelling aside, half is carried below 85 cm⁻¹ and nine tenths below 230, and the lowest three branches carry 66%. With the bulk crystal's tunnelling, the conductivity within such a grain is 3.43 W/(m K) along a, 7.27 along b and 4.34 along c. Tunnelling isn't calculated again for the mean values without four-phonon scattering, with one isotope of each element and in grains, but is held at 0.30 W/(m K).", "By the fitted force constants, the lowest optical mode at Γ is 136 cm⁻¹, with 73% of its kinetic energy on Ru (73% on Ru2), 15% on O (15% on O3) and 12% on Ca; and the lowest mode of the waves that double the cell, at the zone-boundary point q = (1, 0, 0), is 52 cm⁻¹, moving the atoms mostly along b, with 72% of its kinetic energy on Ru (59% on Ru2 and 14% on Ru1) and 27% on O.", "A separate calculation of its harmonic spectrum, by frozen waves, found no imaginary mode at its own wavevectors.", "The remaining notes are on the crystal's structure and ground state.", "The crystal's relaxation began in space group P1 with 13 atoms in the primitive cell, and ended within 0.03 Å of the higher symmetry of space group C2/m.", "Without a U, the gap in r²SCAN of a compound with moments on an open d shell can be several times too narrow.", "The ground state leaves out spin–orbit coupling, which is strong on Ru, and can change or remove the moments, and with them the order and any gap."]}, "run_times": {"this_property": ["Drawing of randomly displaced supercells: 2 s on 4 vCPUs (AMD EPYC).", "r²SCAN single point, 56 runs (spin-polarised): from 80 s (78 atoms, 16 k-points) to 13 min (130 atoms, 24 k-points) on 16 vCPUs (AMD EPYC), summing to 4.3 h.", "r²SCAN single point, 2 runs (130 atoms, 48 k-points, spin-polarised): 8.9 to 20 min each on 32 vCPUs (AMD EPYC).", "PBEsol+U single point, 3 runs (26 atoms, spin-polarised): from 8 s (30 k-points) to 26 s (140 k-points) on 16 vCPUs (AMD EPYC), summing to 43 s.", "PBEsol+U search for the lowest filling of the orbitals (26 atoms, 12 k-points, spin-polarised, light settings): 5.3 min on 4 vCPUs (AMD EPYC).", "PBEsol+U relaxation (26 atoms, 30 k-points, spin-polarised, 6 steps): 15 s on 16 vCPUs (AMD EPYC).", "PBEsol+U single point with band energies, 3 runs (26 atoms, 140 k-points, spin-polarised): from 21 s (bands at 15 k-points) to 54 s (bands at 135 k-points) on 16 vCPUs (AMD EPYC), summing to 1.9 min.", "PBEsol+U DFPT permittivity and Born charges with their ground state (26 atoms, 80 k-points, 160-point k-mesh for the field's response in a reduced basis, spin-polarised): 7.9 min on 32 vCPUs (AMD EPYC).", "phono3py and FourPhonon, phonon Boltzmann transport with three-phonon scattering and randomly sampled four-phonon processes, after a fit of force constants to given forces (13 atoms, 630 three-phonon q-points): 5.3 min on 16 vCPUs (Intel Xeon).", "Together these used 90 vCPU-hours."]}}